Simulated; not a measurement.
{"formula": "Sr(IO3)2", "space_group": "P-1", "property": "electric field gradients and quadrupole couplings", "method": {"name": "r²SCAN", "program": "dft", "known_error": "In our tests on 74 crystals, 83 quadrupole couplings of various elements lay typically 10% from the measured ones, and within 25% four times in five, though small ones can be far off."}, "notes": ["The gradients are for atoms at rest. Vzz is the tensor's principal value of largest size. A coupling is the size of eQVzz/h, for the isotope's tabulated quadrupole moment Q (Stone, IAEA, INDC(NDS)-0833, 2021). A site's number counts its element's sites in the structure's order.", "Spin–orbit coupling is left out, which can move the gradients at and beside I. In our tests it moved some heavy elements' by next to nothing, and Bi's in Bi₂Se₃ by over half.", "The remaining notes are on the crystal's structure and ground state.", "The gap in r²SCAN is typically 20 to 30% too narrow, by our tests."], "caution": "Some of these results are doubtful; see the notes after them.", "structure": {"cell": {"a": 7.048, "b": 7.079, "c": 13.125, "alpha": 83.95, "beta": 84.55, "gamma": 63.27}, "sites": [["Sr", "2i", 0.0132, 0.1344, 0.1351], ["Sr", "2i", 0.0489, 0.6861, 0.3731], ["I", "2i", 0.3138, 0.4868, 0.1151], ["I", "2i", 0.3129, 0.1694, 0.8644], ["I", "2i", 0.3328, 0.6104, 0.6169], ["I", "2i", 0.3372, 0.045, 0.3778], ["O", "2i", 0.0646, 0.4684, 0.1425], ["O", "2i", 0.0947, 0.0554, 0.3326], ["O", "2i", 0.1495, 0.5331, 0.5665], ["O", "2i", 0.1786, 0.0511, 0.9539], ["O", "2i", 0.236, 0.1099, 0.7485], ["O", "2i", 0.2364, 0.7293, 0.1772], ["O", "2i", 0.2615, 0.06, 0.5136], ["O", "2i", 0.2812, 0.5708, 0.9798], ["O", "2i", 0.2945, 0.5699, 0.7537], ["O", "2i", 0.3129, 0.3099, 0.3419], ["O", "2i", 0.4196, 0.0469, 0.1367], ["O", "2i", 0.4238, 0.6332, 0.4058]], "relaxed_in": "r²SCAN", "starting_structure": "a measured one from the Crystallography Open Database"}, "values": {"sites": {"Sr1": {"Vzz_1e21_V_per_m2": 3.94, "asymmetry": 0.62, "isotope": "87Sr", "quadrupole_coupling_size_MHz": 29.1, "highest_NQR_line_MHz": 4.7}, "Sr2": {"Vzz_1e21_V_per_m2": -4.96, "asymmetry": 0.95, "isotope": "87Sr", "quadrupole_coupling_size_MHz": 36.5, "highest_NQR_line_MHz": 5.62}, "I1": {"Vzz_1e21_V_per_m2": -55.2, "asymmetry": 0.05, "Vzz_axis": "at 62° to its shortest bond (to O)", "isotope": "127I", "quadrupole_coupling_size_MHz": 918, "highest_NQR_line_MHz": 275}, "I2": {"Vzz_1e21_V_per_m2": -51.8, "asymmetry": 0.03, "Vzz_axis": "at 57° to its shortest bond (to O)", "isotope": "127I", "quadrupole_coupling_size_MHz": 862, "highest_NQR_line_MHz": 259}, "I3": {"Vzz_1e21_V_per_m2": -54.8, "asymmetry": 0.13, "Vzz_axis": "at 60° to its shortest bond (to O)", "isotope": "127I", "quadrupole_coupling_size_MHz": 912, "highest_NQR_line_MHz": 273}, "I4": {"Vzz_1e21_V_per_m2": -55.4, "asymmetry": 0.03, "Vzz_axis": "at 59° to its shortest bond (to O)", "isotope": "127I", "quadrupole_coupling_size_MHz": 921, "highest_NQR_line_MHz": 276}, "O1": {"Vzz_1e21_V_per_m2": 13.9, "asymmetry": 0.12, "isotope": "17O", "quadrupole_coupling_size_MHz": 8.63, "highest_NQR_line_MHz": 2.58}, "O2": {"Vzz_1e21_V_per_m2": 14.6, "asymmetry": 0.12, "isotope": "17O", "quadrupole_coupling_size_MHz": 9.02, "highest_NQR_line_MHz": 2.7}, "O3": {"Vzz_1e21_V_per_m2": 14.4, "asymmetry": 0.14, "isotope": "17O", "quadrupole_coupling_size_MHz": 8.93, "highest_NQR_line_MHz": 2.67}, "O4": {"Vzz_1e21_V_per_m2": 14.1, "asymmetry": 0.09, "isotope": "17O", "quadrupole_coupling_size_MHz": 8.71, "highest_NQR_line_MHz": 2.61}, "O5": {"Vzz_1e21_V_per_m2": 14.6, "asymmetry": 0.1, "isotope": "17O", "quadrupole_coupling_size_MHz": 9.05, "highest_NQR_line_MHz": 2.71}, "O6": {"Vzz_1e21_V_per_m2": 13.9, "asymmetry": 0.26, "isotope": "17O", "quadrupole_coupling_size_MHz": 8.62, "highest_NQR_line_MHz": 2.55}, "O7": {"Vzz_1e21_V_per_m2": 14.4, "asymmetry": 0.05, "isotope": "17O", "quadrupole_coupling_size_MHz": 8.9, "highest_NQR_line_MHz": 2.67}, "O8": {"Vzz_1e21_V_per_m2": 14.1, "asymmetry": 0.19, "isotope": "17O", "quadrupole_coupling_size_MHz": 8.73, "highest_NQR_line_MHz": 2.6}, "O9": {"Vzz_1e21_V_per_m2": 14.0, "asymmetry": 0.02, "isotope": "17O", "quadrupole_coupling_size_MHz": 8.68, "highest_NQR_line_MHz": 2.6}, "O10": {"Vzz_1e21_V_per_m2": 13.5, "asymmetry": 0.19, "isotope": "17O", "quadrupole_coupling_size_MHz": 8.35, "highest_NQR_line_MHz": 2.49}, "O11": {"Vzz_1e21_V_per_m2": 13.1, "asymmetry": 0.29, "isotope": "17O", "quadrupole_coupling_size_MHz": 8.12, "highest_NQR_line_MHz": 2.4}, "O12": {"Vzz_1e21_V_per_m2": 14.5, "asymmetry": 0.04, "isotope": "17O", "quadrupole_coupling_size_MHz": 8.98, "highest_NQR_line_MHz": 2.69}}}, "ground_state": {"method": "r²SCAN", "program": "dft", "energy_above_hull_meV_per_atom": 0, "magnetic_order": "none"}, "notes_on_the_results": {"notes": ["By Löwdin's projections, I1's p orbital along the axis of Vzz holds 1.19 electrons, and the two across it 0.84 each on average; I3's p orbital along the axis of Vzz holds 1.18 electrons, and the two across it 0.83 each on average; I4's p orbital along the axis of Vzz holds 1.18 electrons, and the two across it 0.83 each on average. These counts move charge from anions to cations, so they compare only between sites with like neighbours, and to about 0.03 electron. In our tests such counts followed large changes of a gradient, but not always those of about 10%.", "Where the asymmetry is near 1, Vzz's sign and axis say little."]}, "run_times": {"this_property": ["r²SCAN single point with electric field gradients (36 atoms, 80 k-points): 27 s on 16 vCPUs (AMD EPYC).", "r²SCAN single point (36 atoms, 80 k-points): 43 s on 16 vCPUs (AMD EPYC).", "Together these used 19 vCPU-minutes."]}}